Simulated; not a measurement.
{"formula": "CsNa2SbO4", "space_group": "I-42m", "property": "band gap", "method": {"name": "HSE06, without phonons or spin–orbit coupling, but for the values that name the coupling", "program": "dft", "known_error": "In our tests on crystals other than halides to which it gave 4 to 6 eV, HSE06 missed 14 measured band gaps by 0.4 eV on average, nearly always too narrow, and 28 edges of absorption by as much, either way."}, "notes": ["The change that spin–orbit coupling makes to the gap is from HSE06 made self-consistent with it."], "structure": {"cell": {"a": 6.032, "c": 7.985}, "sites": [["Cs", "2a", 0, 0, 0], ["Na", "4d", 0, 0.5, 0.25], ["Sb", "2b", 0, 0, 0.5], ["O", "8i", 0.1794, 0.1794, 0.3615]], "relaxed_in": "r²SCAN", "starting_structure": "a calculated one from the Alexandria database"}, "values": {"band_gap_eV": 4.26, "gap_type": "direct", "valence_top_at": "Γ", "conduction_bottom_at": "Γ", "least_direct_gap_eV": 4.26, "band_gap_with_spin_orbit_eV": 4.2, "least_direct_gap_with_spin_orbit_eV": 4.2}, "ground_state": {"method": "r²SCAN", "program": "dft", "energy_above_hull_meV_per_atom": 75, "band_gap_eV": 3.18, "band_gap_with_spin_orbit_eV": 3.13, "magnetic_order": "none"}, "run_times": {"this_property": ["HSE06 single point with band energies (8 atoms, 45 k-points, bands at 5 k-points): 20 s on 16 vCPUs (Intel Xeon).", "HSE06 single point (8 atoms, 3×3×3 k-mesh): 4 s on 16 vCPUs (Intel Xeon).", "HSE06+SOC single point (8 atoms, 3×3×3 k-mesh): 35 s on 16 vCPUs (Intel Xeon).", "Together these used 16 vCPU-minutes."]}}